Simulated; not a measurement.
{"formula": "Ba2ZrS4", "space_group": "I4/mmm", "property": "relaxed structure and ground state", "method": {"name": "PBE+D3", "program": "dft", "in_general": "The crystal is relaxed with density functional theory in a plane-wave PAW code, using PBE+D3, with spin. That is PBE, a GGA functional, with the D3(BJ) correction for dispersion forces. DFT starts from a learned potential's guess (PET-MAD or PET-OMat) where that lies near the starting structure, and from the starting structure too where the guess goes far. A few collinear magnetic orders are tried wherever a moment survives, and the relaxation keeps the starting symmetry unless such an order lowers it. All this is at 0 K, for perfectly ordered crystals, without zero-point energy, spin–orbit coupling or a Hubbard U."}, "structure": {"cell": {"a": 4.941, "c": 15.659}, "sites": [["Ba", "4e", 0, 0, 0.3583], ["Zr", "2a", 0, 0, 0], ["S", "4c", 0, 0.5, 0], ["S", "4e", 0, 0, 0.1642]], "relaxed_in": "PBE+D3", "starting_structure": "a calculated one from the Materials Project", "before_relaxation": {"space_group": "I4/mmm", "cell": {"a": 4.989, "c": 15.881}, "sites": [["Ba", "4e", 0, 0, 0.3582], ["Zr", "2a", 0, 0, 0], ["S", "4c", 0, 0.5, 0], ["S", "4e", 0, 0, 0.1627]]}}, "values": {"volume_Å3_per_atom": 27.31, "density_g_per_cm3": 4.29, "formation_energy_eV_per_atom": -2.011, "band_gap_eV": 0.58, "least_direct_gap_eV": 0.7, "magnetic_order": "none"}, "notes_on_the_results": {"notes": ["Relaxed Ba₂ZrS₄: space group I4/mmm, 7 atoms in the primitive cell, 27.31 Å³ per atom, 4.29 g/cm³", "Neighbours: Ba has 9 S (1 at 3.04, 4 at 3.32 and 4 at 3.51 Å). Zr has 6 S (4 at 2.47 and 2 at 2.57 Å) [ZrS₆ octahedron]. S1 has 2 Zr at 2.47 Å (180° apart) and 4 Ba at 3.32 Å. S2 has 1 Zr at 2.57 Å and 5 Ba (1 at 3.04 and 4 at 3.51 Å).", "Formation energy: −2.011 eV per atom, from bcc Ba (space group Im-3m), hcp Zr (space group P6_3/mmc) and orthorhombic S₈ (space group Fddd).", "Magnetism: no moments survive from a start with parallel spins.", "Band gap (PBE+D3): 0.58 eV, indirect, from the zone-boundary point k = (0.5, 0.5, 0) to Γ. The least direct gap is 0.70 eV, at Γ. Here k is in the reciprocal axes of the conventional cell."]}, "run_times": {"this_calculation": ["PBE+D3 single point, 3 runs (7 atoms): from 5 s (75 k-points, spin-polarised) to 8 s (243 k-points) on 4 vCPUs, summing to 20 s.", "PBE+D3 relaxation (7 atoms, 100 k-points, 5 steps): 10 s on 4 vCPUs (Intel Xeon).", "PBE+D3 single point with band energies, 2 runs (7 atoms, 147 k-points): 4 s (bands at 7 k-points) and 12 s (bands at 66 k-points) on 4 vCPUs.", "s-dftd3, D3 dispersion energies at several volumes (7 atoms): 1 s on 4 vCPUs (AMD EPYC).", "Together these used 3.1 vCPU-minutes."]}}